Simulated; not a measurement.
{"formula": "Rb2HgPuCl6", "space_group": "P-1", "property": "relaxed structure and formation energy", "method": {"name": "r²SCAN+rVV10", "program": "dft", "known_error": "On compounds of Pa to Cm in our tests, with or without rVV10, it missed over 50 measured formation enthalpies by 0.07 to 0.08 eV per atom and 147 volumes by 2.2% on average."}, "notes": ["A learned potential took the relaxation's first steps, and DFT finished it. No distortion of lower symmetry was looked for, except any that an order of spins or orbitals brings, so the crystal may be unstable against one.", "The values with spin–orbit coupling rest on a further run, with no atom moved and the spins started along c. All the others leave it out. With Pa to Cm we haven't tested the coupling's effect on the formation energy against measurement, and it can differ much between functionals and between programs.", "The hull is built from a list of measured and predicted phases of these elements, in the same method. Most of those were relaxed by a learned potential and then loosely by DFT, which in a few left the potential's cell as it was.", "In our tests the cohesive energies of Th to Cm missed by up to 1 eV per atom.", "The density takes Pu's mass number as 244.", "A label such as Cl1 counts that element's sites, in the structure's order.", "Our list of phases has no other structure of this formula, so none was compared.", "A partly filled 5f shell has several states in r²SCAN, and a calculation can end in one that is up to 0.1 eV per atom above the lowest, with another gap and another ranking of the magnetic orders. An order of the 5f electrons can distort a crystal far more here than it really does: in our tests it strained a cubic one by 3.5%.", "The moments on plutonium are the spins alone, without the orbital moment, which opposes the spin and is usually as large or larger. The real moments on plutonium, and their order, may be quite different, or they may vanish.", "Plutonium has no stable isotope, so this crystal is radioactive.", "r²SCAN+rVV10 can choose the wrong magnetic order, or give one to a crystal that really has none."], "caution": "Some of these results are doubtful; see the notes after them.", "structure": {"cell": {"a": 6.98, "b": 7.146, "c": 8.083, "alpha": 71.85, "beta": 71.42, "gamma": 62.15}, "sites": [["Rb", "2i", 0.2142, 0.2052, 0.252], ["Hg", "1a", 0, 0, 0], ["Pu", "1h", 0.5, 0.5, 0.5], ["Cl", "2i", 0.1517, 0.6543, 0.3685], ["Cl", "2i", 0.3231, 0.3083, 0.8018], ["Cl", "2i", 0.3299, 0.8501, 0.6244]], "relaxed_in": "r²SCAN+rVV10", "before_relaxation": {"source": "a calculated one from the Alexandria database", "space_group": "R3", "cell": {"a": 8.105, "c": 21.867}, "sites": [["Rb", "3a", 0, 0, 0], ["Rb", "3a", 0, 0, 0.4768], ["Hg", "3a", 0, 0, 0.1842], ["Pu", "3a", 0, 0, 0.6745], ["Cl", "9b", 0.0023, 0.2689, 0.7414], ["Cl", "9b", 0.0069, 0.746, 0.603]]}}, "values": {"formation_energy_eV_per_atom": -1.986, "energy_above_hull_meV_per_atom": 136, "cohesive_energy_eV_per_atom": 3.38, "band_gap_eV": 0.49, "gap_is_direct": false, "least_direct_gap_eV": 0.6, "density_g_per_cm3": 4.15, "volume_Å3_per_atom": 33.15, "magnetic_order": "ferromagnetic", "kind_of_order_is_decided_in_this_method": false, "net_moment_μB_per_formula_unit": 4.0, "formation_energy_with_spin_orbit_eV_per_atom": -1.989, "band_gap_with_spin_orbit_eV": 0.64, "dimensions_of_bonding": 3, "is_polar": false, "nearest_neighbours_Å": {"Pu–Cl": 2.58, "Hg–Cl": 3.31, "Rb–Cl": 3.32}, "neighbours": {"Rb": "9 Cl at 3.32 to 3.95 Å and 1 Hg at 3.79 Å", "Hg": "6 Cl (2 at 3.31, 2 at 3.33 and 2 at 3.56 Å) and 2 Rb at 3.79 Å", "Pu": "6 Cl (2 at 2.58, 2 at 2.59 and 2 at 2.63 Å) [PuCl₆ octahedron, angles 87 to 93°]", "Cl1": "1 Pu at 2.58 Å, 1 Hg at 3.33 Å and 3 Rb (1 at 3.39, 1 at 3.42 and 1 at 3.95 Å)", "Cl2": "1 Pu at 2.63 Å, 3 Rb (1 at 3.38, 1 at 3.62 and 1 at 3.78 Å) and 1 Hg at 3.56 Å", "Cl3": "1 Pu at 2.59 Å, 1 Hg at 3.31 Å and 3 Rb (1 at 3.32, 1 at 3.45 and 1 at 3.78 Å)"}, "lowest_mixture_of_other_formulas": [{"formula": "Rb2PuCl5", "space_group": "Pnma", "share_of_atoms": 0.8, "formation_energy_eV_per_atom": -2.468, "structure_is_from": "the Materials Project"}, {"formula": "HgCl", "space_group": "I4/mmm", "share_of_atoms": 0.2, "formation_energy_eV_per_atom": -0.738, "structure_is_from": "the Materials Project"}], "energy_above_that_mixture_meV_per_atom": 136}, "notes_on_the_results": {"notes": ["The crystal's relaxation began in space group R3 with 10 atoms in the primitive cell, and didn't keep that symmetry.", "Through its 6 Cl, Hg shares corners with 6 Pu. Through its 6 Cl, Pu shares corners with 6 Hg. That count leaves out Rb.", "The formation energy is relative to bcc Rb, solid Hg, distorted δ-Pu (not its usual form, antiferromagnetic in r²SCAN+rVV10, unlike the real metal) and Cl₂ molecules.", "The magnetic order is undecided, since the lowest states are too close to rank with confidence.", "The gap depends on the order: in r²SCAN+rVV10 and on the same k-points, another state, with opposed spins and no net moment, has a gap that is 0.09 eV wider.", "The band gap is indirect, from the zone-boundary point k = (0, 0.5, 0) to the zone-boundary point k = (0.5, 0, 0.5). Both edges of the gap belong to the majority spin. The least direct gap within one spin lies at the zone-boundary point k = (0.5, 0, 0). r²SCAN puts the filled 5f levels of plutonium too high and the empty ones too low, so the real gap may be much wider than r²SCAN's, as it was by 1.5 to 2 eV in our tests of three dioxides. Here k is in the reciprocal axes of the conventional cell.", "Spin–orbit coupling changes the gap by at most a third, and on average narrows the direct gaps by under a third of the least one, so the bands are taken not to be inverted by it."]}, "run_times": {"relaxation_and_ground_state": ["The learned potential PET-OMat, first guess at the structure, which DFT may not use (10 atoms): 10 s on 4 vCPUs (Intel Xeon).", "r²SCAN+rVV10 single point, 2 runs (10 atoms, spin-polarised): 4.2 min (4×4×4 k-mesh, light settings) and 8.8 min (3×3×3 k-mesh) on 4 vCPUs (Intel Xeon).", "r²SCAN+rVV10 single point, 15 runs (spin-polarised): from 38 s (10 atoms, 4×4×4 k-mesh, light settings) to 3.5 min (10 atoms, 144 k-points) on 16 vCPUs (Intel Xeon), summing to 28 min.", "r²SCAN+rVV10 relaxation, 7 runs (spin-polarised): from 95 s (10 atoms, 4×4×4 k-mesh, 3 steps) to 15 min (20 atoms, 30 k-points, 9 steps) on 16 vCPUs, summing to 56 min.", "r²SCAN+rVV10 relaxation, with its SCF unconverged (20 atoms, 32 k-points, spin-polarised): 13 min on 16 vCPUs (Intel Xeon).", "r²SCAN+rVV10 relaxation, unconverged (20 atoms, 32 k-points, spin-polarised, 30 steps): 75 min on 32 vCPUs (Intel Xeon).", "r²SCAN+rVV10 single point with band energies, 4 runs (10 atoms, spin-polarised): from 78 s (48 k-points, bands at 15 k-points) to 3.9 min (144 k-points, bands at 240 k-points) on 16 vCPUs, summing to 9.5 min.", "r²SCAN+rVV10+SOC single point with band energies, 2 runs (10 atoms, 48 k-points): 6.6 min (bands at 15 k-points) and 36 min (with a search for the band edges over many further k-points) on 16 vCPUs (Intel Xeon).", "Together these used 80 vCPU-hours."]}}